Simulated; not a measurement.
{"formula": "GaZr4Se8", "space_group": "R-3m", "property": "relaxed structure and formation energy", "method": {"name": "r²SCAN+rVV10", "program": "dft", "known_error": "On compounds with a large volume per atom in our tests, it missed measured formation enthalpies by 0.06 eV per atom and volumes by 1.7% on average. Its competing phases and elements may have used any of our builds. Put on one zero, their energies agreed within 0.13 meV per atom in nine of ten, but about one magnetic run in fifty ended in another state."}, "notes": ["A learned potential took the relaxation's first steps, and DFT finished it. No distortion of lower symmetry was looked for, except any that an order of spins or orbitals brings, so the crystal may be unstable against one.", "The hull is built from a list of measured and predicted phases of these elements, in the same method. Most of those were relaxed by a learned potential and then loosely by DFT, which in a few left the potential's cell as it was.", "In our tests the cohesive energies of 22 transition metals missed by 0.4 eV per atom on average, and a compound carries its elements' errors in proportion.", "The states at the Fermi level are averaged over about 0.1 eV.", "A label such as Zr1 counts that element's sites, in the structure's order.", "Our list of phases has no other structure of this formula, so none was compared."], "values": {"formation_energy_eV_per_atom": -1.41, "energy_above_hull_meV_per_atom": 42, "cohesive_energy_eV_per_atom": 5.15, "band_gap_eV": 0.0, "states_at_fermi_level_per_eV_per_atom": 0.33, "unenhanced_sommerfeld_coefficient_mJ_per_K2_per_mol_of_atoms": 0.79, "density_g_per_cm3": 5.31, "volume_Å3_per_atom": 25.64, "magnetic_order": "none", "dimensions_of_bonding": 3, "is_polar": false, "nearest_neighbours_Å": {"Zr–Se": 2.69, "Ga–Se": 2.82}, "neighbours": {"Ga": "6 Se at 2.82 Å [GaSe₆ octahedron, angles 84 to 96°]", "Zr1": "6 Se at 2.70 Å [ZrSe₆ octahedron]", "Zr2": "6 Se (2 at 2.69 and 4 at 2.71 Å) [ZrSe₆ octahedron]", "Se1": "3 Zr at 2.69 Å", "Se2": "3 Zr (1 at 2.70 and 2 at 2.71 Å) and 1 Ga at 2.82 Å"}, "shortest_distances_of_other_pairs_Å": {"Zr–Zr": 3.76}, "lowest_mixture_of_other_formulas": [{"formula": "ZrSe2", "space_group": "P-3m1", "share_of_atoms": 0.877, "formation_energy_eV_per_atom": -1.57, "structure_is_from": "the Materials Project"}, {"formula": "GaSe", "space_group": "R3m", "share_of_atoms": 0.061, "formation_energy_eV_per_atom": -0.676, "structure_is_from": "the Materials Project"}, {"formula": "ZrGa3", "space_group": "I4/mmm", "share_of_atoms": 0.061, "formation_energy_eV_per_atom": -0.544, "structure_is_from": "the Materials Project"}], "energy_above_that_mixture_meV_per_atom": 42}, "structure": {"cell": {"a": 7.514, "c": 20.455}, "sites": [["Ga", "3a", 0, 0, 0], ["Zr", "3b", 0, 0, 0.5], ["Zr", "9d", 0.5, 0, 0.5], ["Se", "6c", 0, 0, 0.2444], ["Se", "18h", 0.1663, 0.8337, 0.5793]], "relaxed_in": "r²SCAN+rVV10", "before_relaxation": {"source": "a calculated one from the Alexandria database", "space_group": "R-3m", "cell": {"a": 7.55, "c": 21.838}, "sites": [["Ga", "3a", 0, 0, 0], ["Zr", "3b", 0, 0, 0.5], ["Zr", "9d", 0.5, 0, 0.5], ["Se", "6c", 0, 0, 0.2403], ["Se", "18h", 0.1661, 0.8339, 0.575]]}}, "notes_on_the_results": {"notes": ["Through its 6 Se, Ga shares edges with 6 Zr, and corners with 6 Zr. Through its 6 Se, Zr1 shares edges with 6 Zr, and corners with 6 Ga. Through its 6 Se, Zr2 shares edges with 2 Ga and 6 Zr.", "The formation energy is relative to α-Ga, ω-Zr (lower in r²SCAN+rVV10 than its usual form) and trigonal Se.", "No lower state came from starting with parallel spins. The first, coarse run had moments, which died in the relaxation."]}, "run_times": {"relaxation_and_ground_state": ["The learned potential PET-MAD, first guess at the structure, which DFT may not use (13 atoms): 10 s on 4 vCPUs (AMD EPYC).", "r²SCAN+rVV10 single point, 5 runs (13 atoms): from 10 s (3×3×3 k-mesh, spin-polarised) to 25 s (320 k-points) on 4 vCPUs, summing to 88 s.", "r²SCAN+rVV10 relaxation, 2 runs (13 atoms, 100 k-points, spin-polarised, 6 steps): 19 to 28 s each on 16 vCPUs (AMD EPYC).", "r²SCAN+rVV10 single point with band energies (13 atoms, 162 k-points, bands at 90 k-points): 3 s on one H100 GPU.", "Together these used 19 vCPU-minutes and 3 s of an H100."]}}